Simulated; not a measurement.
{"formula": "CaLa2O4", "space_group": "Fd-3m", "property": "band gap", "method": {"name": "HSE06, without phonons or spin–orbit coupling, but for the values that name the coupling", "program": "dft", "known_error": "In our tests on crystals other than halides to which it gave 4 to 6 eV, HSE06 missed 14 measured band gaps by 0.4 eV on average, nearly always too narrow, and 28 edges of absorption by as much, either way."}, "caution": "The crystal's structure or ground state is in some doubt; see the notes after the results.", "values": {"band_gap_eV": 5.27, "gap_type": "indirect", "valence_top_at": "L", "conduction_bottom_at": "Γ", "least_direct_gap_eV": 5.35, "least_direct_gap_at": "Γ", "band_gap_with_spin_orbit_eV": 5.24}, "structure": {"origin_choice": 2, "cell": {"a": 10.143}, "sites": [["Ca", "8a", 0.125, 0.125, 0.125], ["La", "16d", 0.5, 0.5, 0.5], ["O", "32e", 0.2598, 0.2598, 0.2598]], "relaxed_in": "r²SCAN", "starting_structure": "a calculated one from the Open Quantum Materials Database"}, "ground_state": {"method": "r²SCAN", "program": "dft", "energy_above_hull_meV_per_atom": 158, "band_gap_eV": 4.32, "magnetic_order": "none"}, "notes_on_the_results": {"notes": ["The gap with spin–orbit coupling is HSE06's, less the 0.03 eV that the coupling takes from the gap in r²SCAN on this structure.", "The remaining notes are on the crystal's structure and ground state.", "Another structure of this formula, one built by analogy with a form of BaLa₂O₄, in space group Pnma, lies 27 meV per atom below the crystal."]}, "run_times": {"this_property": ["HSE06 single point with band energies (14 atoms, 3×3×3 k-mesh, bands at 3 k-points): 11 s on 16 vCPUs (AMD EPYC).", "r²SCAN+SOC single point with band energies (14 atoms, 4×4×4 k-mesh, with a search for the band edges over many further k-points): 13 s on 16 vCPUs (AMD EPYC).", "Together these used 6.4 vCPU-minutes.", "Of these, the runs added for a study of the band edges with spin–orbit coupling (methods run: r²SCAN+SOC) used 3.5 vCPU-minutes.", "A calculation may also rest on runs that weren't added for it."]}}